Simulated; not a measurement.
{"property": "migration barrier of a dopant or an impurity", "host": "Mo", "host_structure": "bcc", "guest": "Al", "defect": "Al on a site of Mo, paired with a vacancy of Mo", "definition": "The highest point of the lowest path that was found on which the guest can travel without end in at least one direction, counted from the defect's lowest form (a form is a relaxed local minimum). As for diffusion in equilibrium, the path needn't pass through that form, though a guest that starts there has to get out of it first. Only paths on which the vacancy stays within 4.5 Å of the guest's site count, so the path has any way that the vacancy needs round the guest as well as their exchange. It leaves out the energy to form the vacancy.", "method": "Plane-wave PAW DFT in our DFT code, on the host's r²SCAN lattice, with the supercell fixed and all atoms free. Forms were relaxed from many starts and joined by climbing-image elastic bands, in r²SCAN at 420 eV, in 128 sites with 2×2×2 k-points. In all it took 11 relaxations and 12 bands in r²SCAN. r²SCAN's barrier is from single points on the deciding structures, at 520 eV with 4×4×4 k-points. It has no spin polarisation. There is no zero-point, thermal, spin–orbit or added dispersion term.", "known_errors": "r²SCAN missed 10 measured activation energies of solutes in Cu and Al by 0.23 eV on average (at worst 0.56 too low). No other host was checked. The search can miss a lower form or path. A second one, with other random starts and twice the effort, moved 3 of 97 barriers by over 0.1 eV. VASP, on the same structures, came within 0.02 eV of 18 r²SCAN barriers of closed-shell defects in hosts with a gap, on average, and 0.11 at worst.", "migration_barrier_eV": {"r2SCAN": 1.58}, "r2SCAN_barrier_is_for_travel": "in all three dimensions", "highest_hop_in_which_the_guest_moves": {"top_over_the_lowest_form_eV": {"r2SCAN": 0.77}, "top_over_its_own_lower_end_in_r2SCAN_as_relaxed_eV": 0.75}, "diffusion_by_thermal_vacancies": {"about": "The activation energy is the formation energy, less the binding (positive if they attract), plus the migration barrier, all in r²SCAN.", "r2SCAN_vacancy_formation_eV": 3.07, "r2SCAN_binding_of_the_lowest_pair_eV": 0.12, "r2SCAN_activation_energy_eV": 4.52}, "directions": {"about": "These are r²SCAN's as relaxed, and those by extent count from form A. Directions and planes are in the conventional cell, and stand for their equivalents, which together may span more dimensions than one path does. All but the lowest had a lighter search, and so are upper bounds.", "r2SCAN_barriers_by_extent_of_travel_eV": {"in all three dimensions": 1.51}}, "path": {"about": "Structures and energies here are r²SCAN's as relaxed, before the final single points, and energies count from form A. A letter stands for all of a form's copies by symmetry, and a hop may be taken either way. Up to five of the lowest forms are listed, with those on the path. Other atoms than those named may lie well off their sites.", "forms": {"A": {"r2SCAN_energy_eV": 0.0, "is": "Al on a site of Mo, with a site of Mo empty 2.7 Å from its own. Nearest to the guest are 13 Mo at 2.73 to 3.19 Å."}, "B": {"r2SCAN_energy_eV": 0.07, "is": "Al on a site of Mo, with a site of Mo empty 4.5 Å from its own. Nearest to the guest are 8 Mo at 2.76 to 2.77 Å and 6 Mo at 3.10 to 3.12 Å."}, "C": {"r2SCAN_energy_eV": 0.25, "is": "Al on a site of Mo, with a site of Mo empty 3.1 Å from its own. Nearest to the guest are 8 Mo at 2.76 Å and 5 Mo at 3.10 to 3.11 Å."}}, "hops": [{"hop": 1, "between": ["A", "C"], "largest_moves": "Mo by 2.7 Å", "r2SCAN_energies_along_it_eV": [0.0, 0.41, 1.25, 1.51, 1.45, 1.23, 0.56, 0.25], "is_the_highest": true}, {"hop": 2, "between": ["A", "A"], "largest_moves": "Al by 2.5 Å", "r2SCAN_energies_along_it_eV": [0.0, 0.19, 0.61, 0.75, 0.6, 0.19, 0.0]}], "a_sequence_of_hops_that_repeats": [1, 1, 2], "at_the_highest_saddle": "Nearest to the guest are 8 Mo at 2.70 to 2.79 Å and 5 Mo at 3.07 to 3.12 Å."}, "r2SCAN_as_relaxed_by_sites_in_the_supercell_eV": {"128": 1.51}, "structures": {"about": "The cells are the host's r²SCAN ones. The atoms are those within 4.5 Å of the guest, in Å from it, as r²SCAN relaxed them. The saddle needn't lie beside the lowest form.", "space_group": "Im-3m (229)", "conventional_cell_ang": [[3.151, 0.0, 0.0], [0.0, 3.151, 0.0], [0.0, 0.0, 3.151]], "supercell_ang": [[0.0, 12.605, 0.0], [12.605, 0.0, 0.0], [0.0, 0.0, -12.605]], "lowest_form": ["Al 0.00 0.00 0.00", "Mo 1.52 -1.67 -1.53", "Mo 1.52 1.52 1.67", "Mo -1.67 1.52 -1.52", "Mo 1.50 -1.66 1.66", "Mo -1.66 1.50 1.66", "Mo -1.66 -1.66 -1.50", "Mo -1.66 -1.66 1.66", "Mo 3.02 -0.07 0.07", "Mo -0.07 -0.06 -3.02", "Mo -0.07 3.02 0.07", "Mo -0.08 -3.19 0.08", "Mo -0.08 -0.08 3.19", "Mo -3.19 -0.08 0.08", "Mo 3.06 -0.07 -3.06", "Mo 3.06 3.06 0.07", "Mo -0.07 3.06 -3.06", "Mo 3.07 -3.24 0.08", "Mo 3.07 -0.08 3.24", "Mo -0.08 -3.24 -3.08", "Mo -0.08 3.08 3.24", "Mo -3.24 3.08 0.08", "Mo -3.24 -0.08 -3.07"], "highest_saddle": ["Al 0.00 0.00 0.00", "Mo 0.67 0.67 -2.53", "Mo 1.60 1.60 1.53", "Mo 1.58 -1.59 1.55", "Mo -1.59 1.58 1.55", "Mo -1.60 -1.60 1.56", "Mo -1.56 -1.56 -1.64", "Mo -1.63 1.60 -1.60", "Mo 1.60 -1.63 -1.60", "Mo 3.06 0.03 -0.09", "Mo 0.03 3.06 -0.09", "Mo 0.00 0.00 3.08", "Mo -3.12 0.00 -0.04", "Mo 0.00 -3.12 -0.04", "Mo 3.16 0.00 3.10", "Mo 0.00 3.16 3.10", "Mo 0.00 -3.15 3.11", "Mo -3.15 0.00 3.11", "Mo -3.15 -3.15 -0.05", "Mo 0.00 -3.11 -3.20", "Mo -3.11 0.00 -3.20", "Mo 3.15 3.15 -0.05", "Mo 3.16 -3.16 -0.04", "Mo -3.16 3.16 -0.04"]}, "warnings_in_any_run_including_those_set_aside": {"cutoff_below_recommended": "The cutoff of 420 eV is below the recommended 500 eV."}, "run_times": ["a stretch of the search, which is many r²SCAN relaxations and elastic bands, in our DFT code, 3 runs (127 atoms): 1,462 to 6,101 s each on 32 vCPUs (AMD EPYC).", "r²SCAN single point, at the higher cutoff and on the finer mesh, in our DFT code, 6 runs (127 atoms): 274 to 358 s each on 16 vCPUs (AMD EPYC).", "r²SCAN single point, at the higher cutoff and on the finer mesh, in our DFT code, 6 runs (127 atoms): 513 to 604 s each on 32 vCPUs (AMD EPYC).", "r²SCAN relaxation and single point of a cell without the pair, in our DFT code, 3 runs (127 to 128 atoms): 394 to 460 s each on 16 vCPUs (AMD EPYC).", "r²SCAN relaxation and single point of a cell without the pair, in our DFT code, 3 runs (127 to 128 atoms): 544 to 1,130 s each on 32 vCPUs (AMD EPYC)."]}